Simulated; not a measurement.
{"formula": "MgHgSn2P4", "space_group": "I-4", "property": "point defect", "of": {"defect": "La on Hg's site"}, "method": {"name": "HSE06 supercell at one k-point, with the atoms held where r²SCAN+rVV10 left them after a search in PBEsol, and corrected for its size", "program": "VASP 6.6.1, with our DFT code for the band gap and the permittivities, and pydefect 0.10.1 for the correction"}, "notes": ["Charges from +1 to −1 were calculated, in a supercell of 48 atoms whose images lie 10.9 Å apart. There, at one mean-value k-point, away from Γ, VASP relaxed ten defect structures with PBEsol, and then, with r²SCAN+rVV10, the best at each charge that the defect held. A relaxation stops, often at its first step in the second functional, once it is predicted to gain under 4 meV more in the first or 8 meV in the second, and that gain is counted. One that runs out of steps may have up to 50 meV left. The size correction (after Kumagai and Oba) uses a static permittivity of 13.6 to 13.9 by axis.", "Where La has a partly filled d or f shell, its levels are less sure, since its structures and spins come from semilocal functionals, and a hybrid too can misplace such a shell.", "Only the nearest neighbours are listed, so longer bonds may be left out.", "A shallow level's depth isn't the hybrid's own, since the model takes its mass and permittivity from the study in r²SCAN.", "The remaining notes are on the crystal's structure and ground state.", "Without spin–orbit coupling, a narrow gap in r²SCAN+rVV10 of a compound of Sb, Te, Hg or Tl can be too wide as well as too narrow."], "values": {"host_band_gap_eV": 1.35, "stable_charges": [1, 0], "transition_levels": [{"charges": "+1/0", "above_valence_band_eV": 1.35, "below_conduction_band_eV": 0.0, "kind": "shallow donor"}]}, "structure": {"cell": {"a": 5.889, "c": 11.505}, "sites": [["Mg", "2a", 0, 0, 0], ["Hg", "2c", 0, 0.5, 0.25], ["Sn", "2b", 0, 0, 0.5], ["Sn", "2d", 0, 0.5, 0.75], ["P", "8g", 0.2457, 0.2527, 0.6237]], "relaxed_in": "r²SCAN+rVV10", "starting_structure": "a calculated one from the Open Quantum Materials Database"}, "ground_state": {"method": "r²SCAN+rVV10", "program": "our DFT code", "energy_above_hull_meV_per_atom": 43, "magnetic_order": "none"}, "notes_on_the_results": {"notes": ["VASP then ran HSE06 on two of the defect's structures and on the perfect cell, with the atoms held. Those are the states that were stable in r²SCAN or might become so, with any other spin that lay lowest in PBEsol but that neither of the two could hold, and the hybrid hasn't tested any other charge. The valence-band top is the perfect cell's highest level, moved by r²SCAN's step from its k-point to the true top, and the gap of 1.3 eV is HSE06's by our DFT code. These values leave out spin–orbit coupling, which narrows the ground state's gap by 0.02 eV.", "As the Fermi level rises through the gap, the defect's charge goes from +1 to 0. (+1/0) is shallow: no deeper state of its electron was found, and a hydrogen-like model with a calculated band mass of 0.11 free-electron masses binds it by under 0.01 eV. No negative state was found to be stable in the gap.", "Counting from the valence-band top, the study from r²SCAN+rVV10's energies, in the same gap, has (+1/0) shallow, under 0.01 eV from the conduction-band bottom by a hydrogen-like model.", "At a charge of +1, it has 4 P at 2.80 to 2.84 Å, where Hg had 4 P at 2.56 Å."], "on_the_method": {"known_error": "Twenty donors' levels were 0.13 eV from measured ones on average, but the eight deeper than 0.1 eV were 0.3 off and the worst 1.2."}}, "run_times": {"this_property": ["Our DFT code, r²SCAN single point, 2 runs (8 atoms): 6 s (4×4×4 k-mesh) and 10 s (200 k-points) on 4 vCPUs (AMD EPYC).", "Our DFT code, r²SCAN single point with band energies, 2 runs (8 atoms, 4×4×4 k-mesh): 6 s (bands at 18 k-points) and 11 s (bands at 62 k-points) on 4 vCPUs (AMD EPYC).", "Our DFT code, HSE06 single point with band energies (8 atoms, 75 k-points, bands at 2 k-points): 27 s on 16 vCPUs (AMD EPYC 9R45).", "Our DFT code, r²SCAN single point with band energies (8 atoms, 5×5×5 k-mesh, bands at 4 k-points): 28 s on 4 vCPUs (AMD EPYC 7R43).", "Our DFT code, r²SCAN DFPT Γ-point phonons, permittivity and Born charges with their ground state (8 atoms, 128 k-points, 9×9×9 k-mesh for the density and further k-points of its own for the field's response): 85 s on 16 vCPUs (Intel Xeon).", "pydefect, finite-size charge corrections, 17 runs: 1 to 2 s each on 4 vCPUs (AMD EPYC), summing to 33 s.", "Its runs, timed or not, include those on the perfect crystal, and the semilocal search for the defect's structures."]}}